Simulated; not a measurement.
{"step": "Al(CH3)2Cl* → Al(CH3)2* + Cl*", "covered_by": "CH3CH(CH3)O*, 5 in the cell, or 3.6 a nm²", "face": "Al₃Ti(110)", "about": "Part of a network of reactions for the thermal atomic layer deposition of Al3Ti on itself. The slab was cut from the crystal at rev-vdW-DF2's lattice (a = 3.833, c = 8.610 Å), and is 8.1 Å thick, with its lowest 57% of atoms held and Al outermost. In rev-vdW-DF2 it had the lowest surface energy of 23 endings of 9 low-index faces that aren't polar, each in its smallest cell, at chemical potentials midway between those of the film's equilibria with its two neighbouring solids. In rev-vdW-DF2's tests of this slab with Cl, CO and an adatom, a finer k-mesh than the energies' moved an energy of adsorption by up to 0.03 eV (1.9%), a wider cell (where the site was the same) by 0.007 eV (0.5%), and more held layers by 0.07 eV (4.5%), where the percentages are of those energies' mean size.", "method": "Plane-wave PAW DFT in our DFT code. rev-vdW-DF2 made the structures and vibrations, from starts that learned potentials proposed, and r²SCAN+rVV10, optB88-vdW and RPBE are single points on those structures. optB88-vdW is close kin to rev-vdW-DF2, so their agreement shows little. RPBE has no dispersion, so it binds large fragments too weakly, to the slab and to each other. A star marks what is adsorbed. Energies are electronic, with no zero-point energy unless they say so. PET-MAD ran with D3 dispersion. The slab is Al66Ti18, with its lowest 48 atoms held, in a cell of 1.40 nm² by 27.5 Å, with a dipole correction. Its k-mesh is 2×2 shifted for structures and 3×3 shifted for energies, which are extrapolated from a Gaussian smearing of 0.2 eV. Each energy had a search for lower electronic states. rev-vdW-DF2's also tested for a magnet, and the other methods have spin only where it found one. In a bond or a structure the slab's atoms are marked (s) and the layer's (l), and z is from the slab's highest atom under the layer alone. Atoms count as bonded within 1.22 times the sum of their covalent radii plus 0.1 Å, and hollows of different stacking aren't told apart. Wavenumbers are with the slab held still, so by the reduced mass the stretch of a bond to one of its atoms is too low, by up to about half where that atom is much the lighter. The layer is held still too, so the stretch of a heavy atom's bond to one of its light atoms can be several times too low. The layer's copies are spectators, and whatever the equation names is added to them. Every structure has that same count, which stay whole on the slab but are arranged anew, and its energy is taken against the layer alone, as its own search arranged it, which needn't be the lowest way. What is added can squeeze the spectators into the rest of a small cell, which can cost more than on a wide face at this coverage. Only a metal atom that is added, bare or in a complex, may bond to spectators, and not if one of its ligands is their like. Any other bond to one counts as another species, and so as another step. Whether such a layer would form, or last at a process's temperature, isn't tested here. Each reactant and product is at its lowest found, in a cell of its own with the whole layer. But Al(CH3)2Cl* was sought by landing the free molecule, so a lower form may lie behind a barrier. A path may pass through such a form, and the values still count from the given one.", "the_layer_alone_in_rev-vdW-DF2": {"copies_by_their_bonds": {"O to 2 Al": 5}}, "search": "The learned potential PET-MAD began 18 scans and 40 guesses with the bonds half made, tried tops in 64 further arrangements of the spectators, and refined the lowest. DFT tried 4 of its lowest paths, and a lower one may exist. Moves between sites, of the spectators too, are taken to be faster than the step.", "known_errors": ["Against 15 barriers of small molecules on Ru, Rh, Ir and NiAl, derived from measurements (three are those of functionals that match molecular beams, one of them RPBE), the mean absolute error was 0.41 eV (46% of the mean size) in rev-vdW-DF2, 0.50 (55%) in r²SCAN+rVV10, 0.35 (39%) in optB88-vdW and 0.16 (18%) in RPBE. On average rev-vdW-DF2 put the 7 from the gas 0.56 eV (77%) too low, the 5 splittings on the surface 0.29 eV (31%) too low and the 3 recombinations 0.28 eV (22%) too high. In rev-vdW-DF2, 29 differences between them of over 0.2 eV (0.87 on average) were 58% off, and 86% had the right sign. So rev-vdW-DF2 missed our pass mark (0.2 eV and 25%, with differences under 50% off and 85% right in sign). RPBE met it. Trends between faces are barely tested. No measured case had a halogen, a precursor or a large ligand, or was on Mo or a silicide.", "In all 26 whole reactions that were checked against tabulated enthalpies (of metal halides, carbonyls and RuO₄), all four methods put the way from the gaseous precursor to the film too far uphill, by a mean 1.6 to 1.9 eV a molecule (47% to 57% of the mean size). Their spread doesn't show this error, and how it's shared among the steps is unknown.", "That check is of clean faces. Among spectators only two values were checked, water's binding among O on Ru and CO's barrier to burning among O on Rh (with 0.44 of a layer, against the measured 0.5), and the mean absolute error was 0.18 eV (20% of the mean size) in rev-vdW-DF2, 0.33 (37%) in r²SCAN+rVV10, 0.18 (21%) in optB88-vdW and 0.27 (30%) in RPBE. These are too few for a pass.", "A lower arrangement may exist. A fragment that is no step's reactant has seldom had such a start.", "Of 161 random states and tops on covered faces, a search twice as long from another seed found one lower by over 0.1 eV for 29 (18%), by 1.12 eV at most, and only a higher one for 25. It found one for 1 of the 2 that had none.", "In 14 random cases with no spin in the narrower cells, VASP's r²SCAN+rVV10 gave the saddles' heights over their two ends within 0.008 eV of this program's on average (1.0% of their mean size), and 0.04 eV at worst."], "outcome": "The top is a saddle that was converged on DFT's forces, with a negative curvature along its mode. DFT relaxations from its two sides gave the structures before and after it. Those could stop at 0.05 eV/Å, so either may be a shelf and no true minimum.", "top_above_the_reactants_eV": {"covered": {"rev-vdW-DF2": 0.5, "r²SCAN+rVV10": 0.54, "optB88-vdW": 0.52, "RPBE": 0.62, "range": "0.12 eV, 22% of their mean size (0.04 eV without RPBE)"}}, "top_above_the_free_molecule_eV": {"covered": {"rev-vdW-DF2": -0.44, "r²SCAN+rVV10": -0.54, "optB88-vdW": -0.63, "RPBE": 1.37, "range": "2.00 eV, 268% of their mean size (0.19 eV without RPBE)", "signs": "differ, but only by RPBE's"}}, "rates": {"about": "By transition-state theory, at kT/h over the highest in free energy of the top and the two sides, with no tunnelling, diffusion or count of equivalent paths. Where two fragments meet, a constant is per site, and is to be multiplied by both coverages. The adsorbate's atoms vibrate harmonically on a rigid slab, with imaginary modes and those under 50 cm⁻¹ raised to that, which understates the entropy of what is loosely bound. They leave out the layer's own vibrations and the entropy of its arrangements. The products apart have no energy here, so no rise to them is counted.", "°C": [200, 300, 400], "forward": {"rev-vdW-DF2_zero_point_change_to_the_top_eV": 0.01, "rev-vdW-DF2_prefactor_over_the_top_at_300_°C_per_s": "1.1e+12", "log10_rate_constant_per_s": {"rev-vdW-DF2": [6.6, 7.6, 8.2], "r²SCAN+rVV10": [6.2, 7.2, 7.9], "optB88-vdW": [6.4, 7.4, 8.1], "RPBE": [5.4, 6.5, 7.4], "range": [1.2, 1.1, 0.8], "range_without_RPBE": [0.4, 0.4, 0.3]}}, "from_the_gas": {"about": "Of an ideal gas that is trapped at every collision, and then either leaves or takes this step, on 15 sites a nm². It assumes a free way to where the path begins, which may be a ready hole in the layer, so the real chance may be orders of magnitude lower.", "collisions_per_site_and_s_at_10_Pa": [8400.0, 7600.0, 7000.0], "log10_chance_per_collision_if_the_way_in_is_free": {"rev-vdW-DF2": [-2.6, -3.2, -3.6], "r²SCAN+rVV10": [-1.6, -2.3, -2.9], "optB88-vdW": [-0.7, -1.5, -2.2], "RPBE": [-21.9, -19.1, -17.2], "range": [21.2, 17.6, 15.0], "range_without_RPBE": [1.9, 1.7, 1.4]}}}, "in_rev-vdW-DF2": {"apart": {"Al(CH3)2Cl*": "Cl to 1 Al; Al to a spectator's O", "Al(CH3)2*": "Al to 2 Al and 1 Ti; Al to a spectator's O"}, "along_the_path": {"before": {"eV_against_the_top_on_the_structures_mesh": -0.49, "parting_Al1–Cl10_Å": 2.32, "bonded": "Cl to 1 Al; Al to a spectator's O"}, "top": {"eV_against_the_top_on_the_structures_mesh": 0.0, "parting_Al1–Cl10_Å": 2.48, "bonded": "Cl to 1 Al; Al to a spectator's O"}, "after": {"eV_against_the_top_on_the_structures_mesh": -0.34, "parting_Al1–Cl10_Å": 3.19, "bonded": "Al to 2 Al and 1 Ti; Cl to 1 Al; Al to a spectator's O"}}, "at_the_top": {"bonds_to_the_slab_Å": {"Cl10–Al(s)": [2.48]}, "own_bonds_Å": {"Al1–C2": 1.98, "Al1–C6": 1.97, "Al1–Cl10": 2.48}, "bader_charge_e": -0.06, "bader_charges_e": {"Al1": 2.32, "C2": -0.68, "C6": -0.69, "Cl10": -0.87}, "work_function_eV": {"the_layer_alone": 2.86, "with_it": 3.17}, "wavenumbers_cm-1": "32 80 87 125 148 155 168 179 222 227 260 305 556 591 664 684 685 729 1177 1181 1395 1401 1405 1411 2903 2924 2977 2988 3002 3009", "to_the_nearest_spectators_Å": ["Al1–O(l) 1.89", "H8–H(l) 2.11", "H8–H(l) 2.54"], "structure_Å": "Al1 0.00 0.00 2.99; C2 1.16 0.82 4.37; H3 1.81 0.11 4.91; H4 0.52 1.33 5.11; H5 1.81 1.59 3.94; C6 -1.85 -0.62 3.29; H7 -2.12 -0.54 4.36; H8 -2.01 -1.67 2.98; H9 -2.56 0.00 2.73; Cl10 -0.77 2.26 2.34; Al(s) -1.46 2.73 0.00; O(l) 0.97 -1.41 2.19; H(l) -4.08 -2.04 2.81; H(l) -2.79 -3.87 1.98"}}, "notes": ["Al(CH3)2Cl* is bound differently on the clean face (Al to 4 Al and 1 Ti; Cl to 2 Al), so the two faces' values are of unlike states.", "The clean face's top is no saddle.", "The two faces' tops are bound in unlike ways, so their difference includes a change of path.", "Where a top lies below the reactants or the products, the barrier is only the rise to the higher of those.", "In RPBE the reactant lies above the free molecule at this structure, so barriers and rates from that state mean little there."], "doubts": ["The barrier to getting through the layer from the gas has no estimate here, and may be what limits this step.", "Some of these results are doubtful; see the notes after them."], "notes_on_the_results": {"doubts": ["In rev-vdW-DF2 1 of 7 starts of Al(CH3)2Cl* didn't stay as they were. The lowest of those became Al(CH3)Cl* + CH3*, 0.38 eV above the given state, which may be short-lived.", "In rev-vdW-DF2 3 of 4 starts of Al(CH3)2Cl* on the clean face didn't stay as they were. The lowest of those became Al(CH3)Cl* + CH3*, 0.35 eV below the given state, which may be short-lived.", "In rev-vdW-DF2 3 of 4 starts of Al(CH3)2* didn't stay as they were. The lowest of those became Al(CH3)* + CH3*, 0.27 eV below the given state, which may be short-lived.", "In rev-vdW-DF2 4 of 6 starts of Al(CH3)2* on the clean face didn't stay as they were. The lowest of those became Al(CH3)* + CH3*, 0.07 eV below the given state, which may be short-lived.", "On a rigid slab the saddle has no imaginary mode, so its lowest one is left out of the rates."]}, "run_times": ["a search for a fragment's layers with the learned potential PET-MAD (216 atoms): 9,091 s on 16 vCPUs (AMD EPYC).", "anneals by molecular dynamics, and relaxations with a learned potential, and not DFT (139 atoms): 122 s on one shared H100.", "relaxations with a learned potential, and not DFT (139 atoms): 2 s on one shared H100.", "rev-vdW-DF2 relaxation of a slab in our DFT code, 5 runs (139 atoms): 170 to 423 s each on 16 vCPUs (AMD EPYC, Intel Xeon).", "rev-vdW-DF2 single point on a slab in our DFT code, with a search for lower electronic states, 3 runs (139 to 149 atoms): 31 to 507 s each on 16 vCPUs (AMD EPYC, Intel Xeon).", "a search for a fragment's poses with the learned potential PET-MAD (94 atoms): 1,115 s on 16 vCPUs (Intel Xeon).", "a search for a step's saddles with the learned potential PET-MAD, 2 runs (94 to 149 atoms): 1,293 to 2,836 s each on 16 vCPUs (Intel Xeon).", "a search for a fragment's poses among spectators with the learned potential PET-MAD (149 atoms): 2,267 s on 16 vCPUs (AMD EPYC).", "rev-vdW-DF2 search for a saddle and its ends in our DFT code, with the learned potential PET-MAD choosing the steps (149 atoms): 6,611 s on 16 vCPUs (Intel Xeon).", "r²SCAN+rVV10 single point on a slab in our DFT code, with a search for lower electronic states, 2 runs (139 to 149 atoms): 195 to 536 s each on 16 vCPUs (AMD EPYC, Intel Xeon).", "optB88-vdW single point on a slab in our DFT code, with a search for lower electronic states, 2 runs (139 to 149 atoms): 83 to 124 s each on 16 vCPUs (AMD EPYC, Intel Xeon).", "RPBE single point on a slab in our DFT code, with a search for lower electronic states, 2 runs (139 to 149 atoms): 39 to 62 s each on 16 vCPUs (AMD EPYC, Intel Xeon).", "rev-vdW-DF2 force constants of an adsorbate by finite differences in our DFT code, 2 runs (149 atoms): 1,296 to 1,384 s each on 16 vCPUs (Intel Xeon)."]}